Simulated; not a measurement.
{"series": "A free film of polar orthorhombic (Pca2₁) ZrO2 with (001) faces, 6 layers of cations thick, at its crystal's own lattice, with 2 × (H2O taken up) on each face of the cell", "what_changes": "what cancels the polarisation's bound charge", "about": "These values are gathered from the members' own records, and the series may have further members that aren't given here. A pair of members is compared in the methods that have both. The methods disagree on it if two put it in opposite orders, each by more than any stated margin, and it's otherwise too close to tell if one is within that margin. Signs are counted likewise. A percentage is null where the mean size is within the margin. Agreement between methods doesn't show that they're right.", "quantities": [{"quantity": "the film's energy over the compound's usual crystal, against free H2O at 0 K, in meV per cation", "methods_and_checks": [{"for": ["nothing"], "about": "Single points, in VASP unless another code is named, on r²SCAN+rVV10 structures that the learned potential PET-MAD searched, at 0 K with static nuclei. One-shot HSE06 is HSE06's energy and levels on r²SCAN+rVV10's orbitals, without self-consistency. r²SCAN+rVV10's adsorption energies of water, with no vibrations, against 10 heats measured on oxides' powders: 39% off on average (our mark is 25%), and 10 are too large in size; the changes between them are 59% off (mark 50%), and 26 of 33 go the right way. This missed our marks. r²SCAN+rVV10's adsorption energies of water and ammonia, with no vibrations, against 6 from thermal desorption off single faces of TiO2 and MgO: 24% off on average (our mark is 25%), and 5 are too large in size; the changes between them are 40% off (mark 50%), and 6 of 6 go the right way. This met our marks. r²SCAN+rVV10's surface energies with water, against 7 measured on powders: 62% off on average (our mark is 25%), and 0 are too large in size; the changes between them are 92% off (mark 50%), and 13 of 17 go the right way. This missed our marks. A search with twice the effort, from another seed, found a lower form, by over 0.02 J/m², in 3 of 34 films with an ending or moved ions that keep their phase. The largest gain was 0.09 J/m², or 8% of their mean surface energy. The records give the forms so found, but a film with no such start may have missed as much."}, {"for": ["1 × (H⁺ taken off on the polarisation's positive face and H⁺ added on its negative one)"], "about": "Single points, in VASP unless another code is named, on r²SCAN+rVV10 structures that the learned potential PET-MAD searched, at 0 K with static nuclei. One-shot HSE06 is HSE06's energy and levels on r²SCAN+rVV10's orbitals, without self-consistency. It hasn't been checked against measurements. A search with twice the effort, from another seed, found a lower form, by over 0.02 J/m², in 3 of 34 films with an ending or moved ions that keep their phase. The largest gain was 0.09 J/m², or 8% of their mean surface energy. The records give the forms so found, but a film with no such start may have missed as much."}], "members": [{"member": "nothing", "note": "It has left its phase, as it was cut.", "r²SCAN+rVV10": -2.8, "r²SCAN": -6.5, "PBEsol": -19.1, "LDA": -125.8, "one-shot HSE06": 18.3, "HSE06": 17.0}, {"member": "1 × (H⁺ taken off on the polarisation's positive face and H⁺ added on its negative one)", "r²SCAN+rVV10": -19.3, "r²SCAN": -13.8, "PBEsol": -27.8, "LDA": -128.5, "one-shot HSE06": 34.4, "HSE06": 33.3}], "agreement": {"margin": 3.0, "all methods": {"on_each_member's_sign": {"agree": 0, "disagree": 2}, "on_each_pair's_order": {"agree": 0, "disagree": 1}}, "r²SCAN against r²SCAN+rVV10": {"on_each_member's_sign": {"agree": 1, "disagree": 0, "too_close_to_tell": 1}, "on_each_pair's_order": {"agree": 1, "disagree": 0}, "mean_difference": 0.9, "mean_absolute_difference_as_percent_of_the_mean_size": 41.6, "mean_absolute_difference_in_changes_between_members_as_percent_of_their_mean_size": 55.8}, "PBEsol against r²SCAN+rVV10": {"on_each_member's_sign": {"agree": 1, "disagree": 0, "too_close_to_tell": 1}, "on_each_pair's_order": {"agree": 1, "disagree": 0}, "mean_difference": -12.4, "mean_absolute_difference_as_percent_of_the_mean_size": 112.2, "mean_absolute_difference_in_changes_between_members_as_percent_of_their_mean_size": 47.3}, "LDA against r²SCAN+rVV10": {"on_each_member's_sign": {"agree": 1, "disagree": 0, "too_close_to_tell": 1}, "on_each_pair's_order": {"agree": 0, "disagree": 0, "too_close_to_tell": 1}, "mean_difference": -116.0, "mean_absolute_difference_as_percent_of_the_mean_size": 1050.7, "mean_absolute_difference_in_changes_between_members_as_percent_of_their_mean_size": 83.6}, "one-shot HSE06 against r²SCAN+rVV10": {"on_each_member's_sign": {"agree": 0, "disagree": 1, "too_close_to_tell": 1}, "on_each_pair's_order": {"agree": 0, "disagree": 1}, "mean_difference": 37.4, "mean_absolute_difference_as_percent_of_the_mean_size": 338.5, "mean_absolute_difference_in_changes_between_members_as_percent_of_their_mean_size": 197.6}, "HSE06 against r²SCAN+rVV10": {"on_each_member's_sign": {"agree": 0, "disagree": 1, "too_close_to_tell": 1}, "on_each_pair's_order": {"agree": 0, "disagree": 1}, "mean_difference": 36.2, "mean_absolute_difference_as_percent_of_the_mean_size": 327.6, "mean_absolute_difference_in_changes_between_members_as_percent_of_their_mean_size": 198.8}}}, {"quantity": "the film's gap, in eV", "methods_and_checks": ["Single points, in VASP unless another code is named, on r²SCAN+rVV10 structures that the learned potential PET-MAD searched, at 0 K with static nuclei. One-shot HSE06 is HSE06's energy and levels on r²SCAN+rVV10's orbitals, without self-consistency. The crystals' ionisation energies in HSE06, one-shot or self-consistent, against 9 from photoemission on oxides and GaN: 7% off on average (our mark is 10%), and 3 are too large in size; the changes between them are 71% off (mark 50%), and 24 of 27 go the right way. This missed our marks. A search with twice the effort, from another seed, found a lower form, by over 0.02 J/m², in 3 of 34 films with an ending or moved ions that keep their phase. The largest gain was 0.09 J/m², or 8% of their mean surface energy. The records give the forms so found, but a film with no such start may have missed as much. With hydrogen on the faces, the levels depend on which of several nearly tied arrangements is lowest. In 33 of our first 94 watered films with several forms, those within 0.1 eV of each other differed by over 0.5 eV in the vacuum's step, and by up to 1.9 eV, or 30% of an ionisation energy. One-shot gaps are wider than self-consistent ones by 10% in TiO2, 32% in CeO2, and within 5% of them in our other compounds that had both."], "members": [{"member": "nothing", "note": "It has left its phase, as it was cut.", "r²SCAN+rVV10": 4.54, "one-shot HSE06": 5.48, "HSE06": 5.27}, {"member": "1 × (H⁺ taken off on the polarisation's positive face and H⁺ added on its negative one)", "r²SCAN+rVV10": 4.32, "one-shot HSE06": 5.56, "HSE06": 5.38}], "agreement": {"margin": 0.05, "all methods": {"on_each_member's_sign": {"agree": 2, "disagree": 0}, "on_each_pair's_order": {"agree": 0, "disagree": 1}}, "one-shot HSE06 against r²SCAN+rVV10": {"on_each_member's_sign": {"agree": 2, "disagree": 0}, "on_each_pair's_order": {"agree": 0, "disagree": 1}, "mean_difference": 1.09, "mean_absolute_difference_as_percent_of_the_mean_size": 24.6, "mean_absolute_difference_in_changes_between_members_as_percent_of_their_mean_size": 136.4}, "HSE06 against r²SCAN+rVV10": {"on_each_member's_sign": {"agree": 2, "disagree": 0}, "on_each_pair's_order": {"agree": 0, "disagree": 1}, "mean_difference": 0.895, "mean_absolute_difference_as_percent_of_the_mean_size": 20.2, "mean_absolute_difference_in_changes_between_members_as_percent_of_their_mean_size": 150.0}}}, {"quantity": "the vacuum's level beside the polarisation's negative face, over that beside its positive one, in eV", "methods_and_checks": ["Single points, in VASP unless another code is named, on r²SCAN+rVV10 structures that the learned potential PET-MAD searched, at 0 K with static nuclei. One-shot HSE06 is HSE06's energy and levels on r²SCAN+rVV10's orbitals, without self-consistency. It hasn't been checked against measurements. A search with twice the effort, from another seed, found a lower form, by over 0.02 J/m², in 3 of 34 films with an ending or moved ions that keep their phase. The largest gain was 0.09 J/m², or 8% of their mean surface energy. The records give the forms so found, but a film with no such start may have missed as much. With hydrogen on the faces, the levels depend on which of several nearly tied arrangements is lowest. In 33 of our first 94 watered films with several forms, those within 0.1 eV of each other differed by over 0.5 eV in the vacuum's step, and by up to 1.9 eV, or 30% of an ionisation energy."], "members": [{"member": "nothing", "note": "It has left its phase, as it was cut.", "r²SCAN+rVV10": 0.34, "r²SCAN": 0.34, "PBEsol": 0.34, "LDA": 0.35}, {"member": "1 × (H⁺ taken off on the polarisation's positive face and H⁺ added on its negative one)", "r²SCAN+rVV10": -0.5, "r²SCAN": -0.5, "PBEsol": -0.46, "LDA": -0.46}], "agreement": {"margin": 0.05, "all methods": {"on_each_member's_sign": {"agree": 2, "disagree": 0}, "on_each_pair's_order": {"agree": 1, "disagree": 0}}, "r²SCAN against r²SCAN+rVV10": {"on_each_member's_sign": {"agree": 2, "disagree": 0}, "on_each_pair's_order": {"agree": 1, "disagree": 0}, "mean_difference": 0.0, "mean_absolute_difference_as_percent_of_the_mean_size": 0.0, "mean_absolute_difference_in_changes_between_members_as_percent_of_their_mean_size": 0.0}, "PBEsol against r²SCAN+rVV10": {"on_each_member's_sign": {"agree": 2, "disagree": 0}, "on_each_pair's_order": {"agree": 1, "disagree": 0}, "mean_difference": 0.02, "mean_absolute_difference_as_percent_of_the_mean_size": 4.8, "mean_absolute_difference_in_changes_between_members_as_percent_of_their_mean_size": 4.8}, "LDA against r²SCAN+rVV10": {"on_each_member's_sign": {"agree": 2, "disagree": 0}, "on_each_pair's_order": {"agree": 1, "disagree": 0}, "mean_difference": 0.025, "mean_absolute_difference_as_percent_of_the_mean_size": 6.0, "mean_absolute_difference_in_changes_between_members_as_percent_of_their_mean_size": 3.6}}}]}